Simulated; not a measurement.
{"series": "on hydroxylated α-Al₂O₃(0001), with 15.3 bridging OH per nm²: BL₃ binds at O–H and loses L as HL", "what_changes": "the ligand L", "about": "These values are gathered from the members' own records, and the series may have further members that aren't given here. A pair of members is compared in the methods that have both. The methods disagree on it if two put it in opposite orders, each by more than any stated margin, and it's otherwise too close to tell if one is within that margin. Signs are counted likewise. A percentage is null where the mean size is within the margin. Agreement between methods doesn't show that they're right.", "quantities": [{"quantity": "the barrier from the lowest earlier minimum on the surface to the saddle, in eV", "methods_and_checks": ["Plane-wave PAW DFT on slabs in VASP 6.6.1, with no zero-point terms. A learned potential proposed the structures, r²SCAN+rVV10 converged them, and any other method is a single point on those. This sort of step missed our check against measurements. Against 4 measured apparent activation energies, of silanes with silica's OH and of water with Al–CH₃, with zero-point terms added, r²SCAN+rVV10 was off by 0.27 eV on average (31% of their mean size), and too low in 2. On the same structures the error was 0.26 eV (30%) in HSE06-D3(BJ), 0.28 eV (33%) in rev-vdW-DF2, 0.48 eV (56%) in RPBE. Of 5 differences over 0.3 eV between those cases, r²SCAN+rVV10 had the right sign in 3, and was off by 0.45 eV (55%) on average. One reference was measured in supercritical CO₂, and one is our slope through two measured rates. No barrier of a metal precursor, or on a nitride, was checked. As a rough test of energies, one molecule's ligand exchanges in r²SCAN+rVV10 released this share of a whole cycle's measured heat, which includes the film's condensation: 72% for Al₂O₃. These checks, and any counts of repeated searches, are from calculations in our DFT code, another code. On our DFT code's structures for 81 cases, VASP's barriers and energies differed from that code's by a mean 0.016 eV in r²SCAN+rVV10 (1.4% of their mean size), by 0.009 eV or less in HSE06-D3(BJ) and RPBE (under 1%), and by 0.031 eV in rev-vdW-DF2 (3%). In the 38 quickest of 64 cases that were repeated whole, r²SCAN+rVV10's values differed by a median 0.013 eV (1%). But three of those searches ended with another path or site, and had values up to fourfold, or 1.5 eV, apart. RPBE has no dispersion term, so can put a state that dispersion binds, as it does a large adsorbed molecule, far too high. The methods' agreement is therefore also counted without it."], "members": [{"member": "Br", "note": "Only a part of the step has a saddle."}, {"member": "Et", "note": "Its own record lists a doubt.", "r²SCAN+rVV10": 1.64, "HSE06-D3(BJ)": 1.63, "rev-vdW-DF2": 1.53, "RPBE": 2.18}, {"member": "F", "note": "Its own record lists a doubt.", "r²SCAN+rVV10": 1.26, "HSE06-D3(BJ)": 1.25, "rev-vdW-DF2": 1.23, "RPBE": 1.18}, {"member": "H (monomer)", "r²SCAN+rVV10": 0.81, "HSE06-D3(BJ)": 0.89, "rev-vdW-DF2": 0.77, "RPBE": 0.84}, {"member": "Me", "r²SCAN+rVV10": 1.4, "HSE06-D3(BJ)": 1.32, "rev-vdW-DF2": 1.32, "RPBE": 1.78}, {"member": "NMe₂", "r²SCAN+rVV10": 1.9, "HSE06-D3(BJ)": 2.01, "rev-vdW-DF2": 1.8, "RPBE": 2.54}, {"member": "OEt", "r²SCAN+rVV10": 0.59, "HSE06-D3(BJ)": 0.59, "rev-vdW-DF2": 0.46, "RPBE": 0.99}, {"member": "OiPr", "note": "Its value was withheld."}], "agreement": {"margin": 0.03, "all methods but RPBE": {"on_each_member's_sign": {"agree": 6, "disagree": 0}, "on_each_pair's_order": {"agree": 15, "disagree": 0}}, "all methods": {"on_each_member's_sign": {"agree": 6, "disagree": 0}, "on_each_pair's_order": {"agree": 14, "disagree": 1}}, "HSE06-D3(BJ) against r²SCAN+rVV10": {"on_each_member's_sign": {"agree": 6, "disagree": 0}, "on_each_pair's_order": {"agree": 15, "disagree": 0}, "mean_difference": 0.015, "mean_absolute_difference_as_percent_of_the_mean_size": 3.8, "mean_absolute_difference_in_changes_between_members_as_percent_of_their_mean_size": 13.4}, "rev-vdW-DF2 against r²SCAN+rVV10": {"on_each_member's_sign": {"agree": 6, "disagree": 0}, "on_each_pair's_order": {"agree": 15, "disagree": 0}, "mean_difference": -0.0817, "mean_absolute_difference_as_percent_of_the_mean_size": 6.4, "mean_absolute_difference_in_changes_between_members_as_percent_of_their_mean_size": 8.0}, "RPBE against r²SCAN+rVV10": {"on_each_member's_sign": {"agree": 6, "disagree": 0}, "on_each_pair's_order": {"agree": 14, "disagree": 1}, "mean_difference": 0.318, "mean_absolute_difference_as_percent_of_the_mean_size": 27.2, "mean_absolute_difference_in_changes_between_members_as_percent_of_their_mean_size": 56.1}}}, {"quantity": "the largest rise on the whole way from the reactants to the products, any desorption included, in eV", "methods_and_checks": ["Plane-wave PAW DFT on slabs in VASP 6.6.1, with no zero-point terms. A learned potential proposed the structures, r²SCAN+rVV10 converged them, and any other method is a single point on those. This sort of step missed our check against measurements. Against 4 measured apparent activation energies, of silanes with silica's OH and of water with Al–CH₃, with zero-point terms added, r²SCAN+rVV10 was off by 0.27 eV on average (31% of their mean size), and too low in 2. On the same structures the error was 0.26 eV (30%) in HSE06-D3(BJ), 0.28 eV (33%) in rev-vdW-DF2, 0.48 eV (56%) in RPBE. Of 5 differences over 0.3 eV between those cases, r²SCAN+rVV10 had the right sign in 3, and was off by 0.45 eV (55%) on average. One reference was measured in supercritical CO₂, and one is our slope through two measured rates. No barrier of a metal precursor, or on a nitride, was checked. As a rough test of energies, one molecule's ligand exchanges in r²SCAN+rVV10 released this share of a whole cycle's measured heat, which includes the film's condensation: 72% for Al₂O₃. These checks, and any counts of repeated searches, are from calculations in our DFT code, another code. On our DFT code's structures for 81 cases, VASP's barriers and energies differed from that code's by a mean 0.016 eV in r²SCAN+rVV10 (1.4% of their mean size), by 0.009 eV or less in HSE06-D3(BJ) and RPBE (under 1%), and by 0.031 eV in rev-vdW-DF2 (3%). In the 38 quickest of 64 cases that were repeated whole, r²SCAN+rVV10's values differed by a median 0.013 eV (1%). But three of those searches ended with another path or site, and had values up to fourfold, or 1.5 eV, apart. RPBE has no dispersion term, so can put a state that dispersion binds, as it does a large adsorbed molecule, far too high. The methods' agreement is therefore also counted without it."], "members": [{"member": "Br", "r²SCAN+rVV10": 0.82, "HSE06-D3(BJ)": 0.88, "rev-vdW-DF2": 0.78, "RPBE": 0.51}, {"member": "Et", "note": "Its own record lists a doubt.", "r²SCAN+rVV10": 1.64, "HSE06-D3(BJ)": 1.63, "rev-vdW-DF2": 1.53, "RPBE": 2.6}, {"member": "F", "note": "Its own record lists a doubt.", "r²SCAN+rVV10": 1.39, "HSE06-D3(BJ)": 1.31, "rev-vdW-DF2": 1.26, "RPBE": 1.18}, {"member": "H (monomer)", "r²SCAN+rVV10": 0.81, "HSE06-D3(BJ)": 0.89, "rev-vdW-DF2": 0.77, "RPBE": 0.84}, {"member": "Me", "r²SCAN+rVV10": 1.4, "HSE06-D3(BJ)": 1.32, "rev-vdW-DF2": 1.32, "RPBE": 2.1}, {"member": "NMe₂", "r²SCAN+rVV10": 1.9, "HSE06-D3(BJ)": 2.01, "rev-vdW-DF2": 1.8, "RPBE": 3.19}, {"member": "OEt", "r²SCAN+rVV10": 0.85, "HSE06-D3(BJ)": 0.81, "rev-vdW-DF2": 0.79, "RPBE": 1.4}, {"member": "OiPr", "note": "Its value was withheld."}], "agreement": {"margin": 0.03, "all methods but RPBE": {"on_each_member's_sign": {"agree": 7, "disagree": 0}, "on_each_pair's_order": {"agree": 17, "disagree": 1, "too_close_to_tell": 3}}, "all methods": {"on_each_member's_sign": {"agree": 7, "disagree": 0}, "on_each_pair's_order": {"agree": 16, "disagree": 3, "too_close_to_tell": 2}}, "HSE06-D3(BJ) against r²SCAN+rVV10": {"on_each_member's_sign": {"agree": 7, "disagree": 0}, "on_each_pair's_order": {"agree": 17, "disagree": 1, "too_close_to_tell": 3}, "mean_difference": 0.00571, "mean_absolute_difference_as_percent_of_the_mean_size": 5.2, "mean_absolute_difference_in_changes_between_members_as_percent_of_their_mean_size": 18.1}, "rev-vdW-DF2 against r²SCAN+rVV10": {"on_each_member's_sign": {"agree": 7, "disagree": 0}, "on_each_pair's_order": {"agree": 17, "disagree": 0, "too_close_to_tell": 4}, "mean_difference": -0.08, "mean_absolute_difference_as_percent_of_the_mean_size": 6.4, "mean_absolute_difference_in_changes_between_members_as_percent_of_their_mean_size": 8.2}, "RPBE against r²SCAN+rVV10": {"on_each_member's_sign": {"agree": 7, "disagree": 0}, "on_each_pair's_order": {"agree": 17, "disagree": 1, "too_close_to_tell": 3}, "mean_difference": 0.43, "mean_absolute_difference_as_percent_of_the_mean_size": 46.0, "mean_absolute_difference_in_changes_between_members_as_percent_of_their_mean_size": 143.0}}}, {"quantity": "the saddle's energy from the gas, in eV", "methods_and_checks": ["Plane-wave PAW DFT on slabs in VASP 6.6.1, with no zero-point terms. A learned potential proposed the structures, r²SCAN+rVV10 converged them, and any other method is a single point on those. This sort of step missed our check against measurements. Against 4 measured apparent activation energies, of silanes with silica's OH and of water with Al–CH₃, with zero-point terms added, r²SCAN+rVV10 was off by 0.27 eV on average (31% of their mean size), and too low in 2. On the same structures the error was 0.26 eV (30%) in HSE06-D3(BJ), 0.28 eV (33%) in rev-vdW-DF2, 0.48 eV (56%) in RPBE. Of 5 differences over 0.3 eV between those cases, r²SCAN+rVV10 had the right sign in 3, and was off by 0.45 eV (55%) on average. One reference was measured in supercritical CO₂, and one is our slope through two measured rates. No barrier of a metal precursor, or on a nitride, was checked. As a rough test of energies, one molecule's ligand exchanges in r²SCAN+rVV10 released this share of a whole cycle's measured heat, which includes the film's condensation: 72% for Al₂O₃. These checks, and any counts of repeated searches, are from calculations in our DFT code, another code. On our DFT code's structures for 81 cases, VASP's barriers and energies differed from that code's by a mean 0.016 eV in r²SCAN+rVV10 (1.4% of their mean size), by 0.009 eV or less in HSE06-D3(BJ) and RPBE (under 1%), and by 0.031 eV in rev-vdW-DF2 (3%). In the 38 quickest of 64 cases that were repeated whole, r²SCAN+rVV10's values differed by a median 0.013 eV (1%). But three of those searches ended with another path or site, and had values up to fourfold, or 1.5 eV, apart. RPBE has no dispersion term, so can put a state that dispersion binds, as it does a large adsorbed molecule, far too high. The methods' agreement is therefore also counted without it."], "members": [{"member": "Br", "note": "Only a part of the step has a saddle."}, {"member": "Et", "note": "Its own record lists a doubt.", "r²SCAN+rVV10": 0.84, "HSE06-D3(BJ)": 0.79, "rev-vdW-DF2": 0.83, "RPBE": 2.6}, {"member": "F", "note": "Its own record lists a doubt.", "r²SCAN+rVV10": -0.3, "HSE06-D3(BJ)": -0.24, "rev-vdW-DF2": -0.18, "RPBE": 0.59}, {"member": "H (monomer)", "r²SCAN+rVV10": -0.85, "HSE06-D3(BJ)": -0.85, "rev-vdW-DF2": -0.85, "RPBE": -0.18}, {"member": "Me", "r²SCAN+rVV10": 0.86, "HSE06-D3(BJ)": 0.77, "rev-vdW-DF2": 0.84, "RPBE": 2.1}, {"member": "NMe₂", "r²SCAN+rVV10": 1.08, "HSE06-D3(BJ)": 1.15, "rev-vdW-DF2": 1.11, "RPBE": 3.19}, {"member": "OEt", "r²SCAN+rVV10": -0.45, "HSE06-D3(BJ)": -0.46, "rev-vdW-DF2": -0.47, "RPBE": 1.4}, {"member": "OiPr", "note": "Its value was withheld."}], "agreement": {"margin": 0.03, "all methods but RPBE": {"on_each_member's_sign": {"agree": 6, "disagree": 0}, "on_each_pair's_order": {"agree": 14, "disagree": 0, "too_close_to_tell": 1}}, "all methods": {"on_each_member's_sign": {"agree": 4, "disagree": 2}, "on_each_pair's_order": {"agree": 13, "disagree": 1, "too_close_to_tell": 1}}, "HSE06-D3(BJ) against r²SCAN+rVV10": {"on_each_member's_sign": {"agree": 6, "disagree": 0}, "on_each_pair's_order": {"agree": 14, "disagree": 0, "too_close_to_tell": 1}, "mean_difference": -0.00333, "mean_absolute_difference_as_percent_of_the_mean_size": 6.4, "mean_absolute_difference_in_changes_between_members_as_percent_of_their_mean_size": 7.7}, "rev-vdW-DF2 against r²SCAN+rVV10": {"on_each_member's_sign": {"agree": 6, "disagree": 0}, "on_each_pair's_order": {"agree": 14, "disagree": 0, "too_close_to_tell": 1}, "mean_difference": 0.0167, "mean_absolute_difference_as_percent_of_the_mean_size": 4.6, "mean_absolute_difference_in_changes_between_members_as_percent_of_their_mean_size": 5.8}, "RPBE against r²SCAN+rVV10": {"on_each_member's_sign": {"agree": 4, "disagree": 2}, "on_each_pair's_order": {"agree": 13, "disagree": 1, "too_close_to_tell": 1}, "mean_difference": 1.42, "mean_absolute_difference_as_percent_of_the_mean_size": 194.5, "mean_absolute_difference_in_changes_between_members_as_percent_of_their_mean_size": 72.0}}}, {"quantity": "the adsorption energy, in eV", "methods_and_checks": ["Plane-wave PAW DFT on slabs in VASP 6.6.1, with no zero-point terms. A learned potential proposed the structures, r²SCAN+rVV10 converged them, and any other method is a single point on those. This sort of step missed our check against measurements. Against 4 measured apparent activation energies, of silanes with silica's OH and of water with Al–CH₃, with zero-point terms added, r²SCAN+rVV10 was off by 0.27 eV on average (31% of their mean size), and too low in 2. On the same structures the error was 0.26 eV (30%) in HSE06-D3(BJ), 0.28 eV (33%) in rev-vdW-DF2, 0.48 eV (56%) in RPBE. Of 5 differences over 0.3 eV between those cases, r²SCAN+rVV10 had the right sign in 3, and was off by 0.45 eV (55%) on average. One reference was measured in supercritical CO₂, and one is our slope through two measured rates. No barrier of a metal precursor, or on a nitride, was checked. As a rough test of energies, one molecule's ligand exchanges in r²SCAN+rVV10 released this share of a whole cycle's measured heat, which includes the film's condensation: 72% for Al₂O₃. These checks, and any counts of repeated searches, are from calculations in our DFT code, another code. On our DFT code's structures for 81 cases, VASP's barriers and energies differed from that code's by a mean 0.016 eV in r²SCAN+rVV10 (1.4% of their mean size), by 0.009 eV or less in HSE06-D3(BJ) and RPBE (under 1%), and by 0.031 eV in rev-vdW-DF2 (3%). In the 38 quickest of 64 cases that were repeated whole, r²SCAN+rVV10's values differed by a median 0.013 eV (1%). But three of those searches ended with another path or site, and had values up to fourfold, or 1.5 eV, apart. RPBE has no dispersion term, so can put a state that dispersion binds, as it does a large adsorbed molecule, far too high. The methods' agreement is therefore also counted without it."], "members": [{"member": "Br", "note": "In its adsorbed state a bond of the surface's own has already changed.", "r²SCAN+rVV10": -1.59, "HSE06-D3(BJ)": -1.85, "rev-vdW-DF2": -1.56, "RPBE": -0.37}, {"member": "Et", "note": "Its own record lists a doubt.", "r²SCAN+rVV10": -0.8, "HSE06-D3(BJ)": -0.84, "rev-vdW-DF2": -0.7, "RPBE": 0.42}, {"member": "F", "note": "Its own record lists a doubt.", "r²SCAN+rVV10": -1.56, "HSE06-D3(BJ)": -1.49, "rev-vdW-DF2": -1.41, "RPBE": -0.58}, {"member": "H (monomer)", "r²SCAN+rVV10": -1.66, "HSE06-D3(BJ)": -1.73, "rev-vdW-DF2": -1.62, "RPBE": -1.02}, {"member": "Me", "r²SCAN+rVV10": -0.54, "HSE06-D3(BJ)": -0.55, "rev-vdW-DF2": -0.48, "RPBE": 0.32}, {"member": "NMe₂", "r²SCAN+rVV10": -0.82, "HSE06-D3(BJ)": -0.86, "rev-vdW-DF2": -0.69, "RPBE": 0.65}, {"member": "OEt", "r²SCAN+rVV10": -1.04, "HSE06-D3(BJ)": -1.05, "rev-vdW-DF2": -0.92, "RPBE": 0.4}, {"member": "OiPr", "note": "Its own record lists a doubt.", "r²SCAN+rVV10": -0.98, "HSE06-D3(BJ)": -1.01, "rev-vdW-DF2": -0.85, "RPBE": 0.7}], "agreement": {"margin": 0.03, "all methods but RPBE": {"on_each_member's_sign": {"agree": 8, "disagree": 0}, "on_each_pair's_order": {"agree": 25, "disagree": 1, "too_close_to_tell": 2}}, "all methods": {"on_each_member's_sign": {"agree": 3, "disagree": 5}, "on_each_pair's_order": {"agree": 18, "disagree": 8, "too_close_to_tell": 2}}, "HSE06-D3(BJ) against r²SCAN+rVV10": {"on_each_member's_sign": {"agree": 8, "disagree": 0}, "on_each_pair's_order": {"agree": 25, "disagree": 1, "too_close_to_tell": 2}, "mean_difference": -0.0488, "mean_absolute_difference_as_percent_of_the_mean_size": 5.9, "mean_absolute_difference_in_changes_between_members_as_percent_of_their_mean_size": 19.3}, "rev-vdW-DF2 against r²SCAN+rVV10": {"on_each_member's_sign": {"agree": 8, "disagree": 0}, "on_each_pair's_order": {"agree": 26, "disagree": 0, "too_close_to_tell": 2}, "mean_difference": 0.095, "mean_absolute_difference_as_percent_of_the_mean_size": 8.5, "mean_absolute_difference_in_changes_between_members_as_percent_of_their_mean_size": 10.8}, "RPBE against r²SCAN+rVV10": {"on_each_member's_sign": {"agree": 3, "disagree": 5}, "on_each_pair's_order": {"agree": 19, "disagree": 6, "too_close_to_tell": 3}, "mean_difference": 1.19, "mean_absolute_difference_as_percent_of_the_mean_size": 105.8, "mean_absolute_difference_in_changes_between_members_as_percent_of_their_mean_size": 83.2}}}, {"quantity": "the reaction energy, in eV", "methods_and_checks": ["Plane-wave PAW DFT on slabs in VASP 6.6.1, with no zero-point terms. A learned potential proposed the structures, r²SCAN+rVV10 converged them, and any other method is a single point on those. This sort of step missed our check against measurements. Against 4 measured apparent activation energies, of silanes with silica's OH and of water with Al–CH₃, with zero-point terms added, r²SCAN+rVV10 was off by 0.27 eV on average (31% of their mean size), and too low in 2. On the same structures the error was 0.26 eV (30%) in HSE06-D3(BJ), 0.28 eV (33%) in rev-vdW-DF2, 0.48 eV (56%) in RPBE. Of 5 differences over 0.3 eV between those cases, r²SCAN+rVV10 had the right sign in 3, and was off by 0.45 eV (55%) on average. One reference was measured in supercritical CO₂, and one is our slope through two measured rates. No barrier of a metal precursor, or on a nitride, was checked. As a rough test of energies, one molecule's ligand exchanges in r²SCAN+rVV10 released this share of a whole cycle's measured heat, which includes the film's condensation: 72% for Al₂O₃. These checks, and any counts of repeated searches, are from calculations in our DFT code, another code. On our DFT code's structures for 81 cases, VASP's barriers and energies differed from that code's by a mean 0.016 eV in r²SCAN+rVV10 (1.4% of their mean size), by 0.009 eV or less in HSE06-D3(BJ) and RPBE (under 1%), and by 0.031 eV in rev-vdW-DF2 (3%). In the 38 quickest of 64 cases that were repeated whole, r²SCAN+rVV10's values differed by a median 0.013 eV (1%). But three of those searches ended with another path or site, and had values up to fourfold, or 1.5 eV, apart. RPBE has no dispersion term, so can put a state that dispersion binds, as it does a large adsorbed molecule, far too high. The methods' agreement is therefore also counted without it."], "members": [{"member": "Br", "r²SCAN+rVV10": -0.87, "HSE06-D3(BJ)": -0.99, "rev-vdW-DF2": -0.86, "RPBE": -0.24}, {"member": "Et", "note": "Its own record lists a doubt.", "r²SCAN+rVV10": -1.31, "HSE06-D3(BJ)": -1.36, "rev-vdW-DF2": -1.26, "RPBE": -0.52}, {"member": "F", "note": "Its own record lists a doubt.", "r²SCAN+rVV10": -0.17, "HSE06-D3(BJ)": -0.17, "rev-vdW-DF2": -0.15, "RPBE": 0.22}, {"member": "H (monomer)", "r²SCAN+rVV10": -1.43, "HSE06-D3(BJ)": -1.38, "rev-vdW-DF2": -1.45, "RPBE": -1.05}, {"member": "Me", "r²SCAN+rVV10": -1.28, "HSE06-D3(BJ)": -1.29, "rev-vdW-DF2": -1.24, "RPBE": -0.59}, {"member": "NMe₂", "r²SCAN+rVV10": 0.13, "HSE06-D3(BJ)": 0.06, "rev-vdW-DF2": 0.15, "RPBE": 1.01}, {"member": "OEt", "r²SCAN+rVV10": -0.23, "HSE06-D3(BJ)": -0.29, "rev-vdW-DF2": -0.19, "RPBE": 0.55}, {"member": "OiPr", "note": "Its own record lists a doubt.", "r²SCAN+rVV10": -0.29, "HSE06-D3(BJ)": -0.37, "rev-vdW-DF2": -0.25, "RPBE": 0.72}], "agreement": {"margin": 0.03, "all methods but RPBE": {"on_each_member's_sign": {"agree": 8, "disagree": 0}, "on_each_pair's_order": {"agree": 26, "disagree": 0, "too_close_to_tell": 2}}, "all methods": {"on_each_member's_sign": {"agree": 5, "disagree": 3}, "on_each_pair's_order": {"agree": 23, "disagree": 4, "too_close_to_tell": 1}}, "HSE06-D3(BJ) against r²SCAN+rVV10": {"on_each_member's_sign": {"agree": 8, "disagree": 0}, "on_each_pair's_order": {"agree": 26, "disagree": 0, "too_close_to_tell": 2}, "mean_difference": -0.0425, "mean_absolute_difference_as_percent_of_the_mean_size": 7.7, "mean_absolute_difference_in_changes_between_members_as_percent_of_their_mean_size": 8.7}, "rev-vdW-DF2 against r²SCAN+rVV10": {"on_each_member's_sign": {"agree": 8, "disagree": 0}, "on_each_pair's_order": {"agree": 27, "disagree": 0, "too_close_to_tell": 1}, "mean_difference": 0.025, "mean_absolute_difference_as_percent_of_the_mean_size": 4.2, "mean_absolute_difference_in_changes_between_members_as_percent_of_their_mean_size": 3.5}, "RPBE against r²SCAN+rVV10": {"on_each_member's_sign": {"agree": 5, "disagree": 3}, "on_each_pair's_order": {"agree": 24, "disagree": 3, "too_close_to_tell": 1}, "mean_difference": 0.694, "mean_absolute_difference_as_percent_of_the_mean_size": 97.2, "mean_absolute_difference_in_changes_between_members_as_percent_of_their_mean_size": 36.5}}}]}